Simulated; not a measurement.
{"formula": "SrSn2Te3", "space_group": "Pmc2_1", "property": "Mössbauer parameters", "of": {"nucleus": "119Sn"}, "method": {"name": "r²SCAN+rVV10", "program": "dft", "known_error": "In our tests its isomer shifts missed 27 measured ones by 0.12 mm/s on average, and its splittings were typically a quarter off, and too large for tin(II)."}, "notes": ["The parameters are for atoms at rest. Velocities are for the γ ray of 23.87 keV. The splitting has the sign of eQVzz, for the excited level's tabulated quadrupole moment Q of −132 mb (Stone, IAEA, INDC(NDS)-0833, 2021). A site's number counts its element's sites in the structure's order.", "The isomer shift is against CaSnO₃ or SnO₂, from the density at the nucleus by a straight line that is fitted to the measured shifts of 27 sites. How well it ranks similar crystals hasn't been tested.", "Spin–orbit coupling is left out, which can move the gradients at and beside Sn and Te. In our tests it moved some heavy elements' by next to nothing, and Bi's in Bi₂Se₃ by over half.", "The remaining notes are on the crystal's structure and ground state.", "Without spin–orbit coupling, a narrow gap in r²SCAN+rVV10 of a compound of Sb, Te, Hg or Tl can be too wide as well as too narrow."], "structure": {"cell": {"a": 4.321, "b": 11.786, "c": 7.905}, "sites": [["Sr", "2a", 0, 0.1264, 0], ["Sn", "2a", 0, 0.1799, 0.4544], ["Sn", "2b", 0.5, 0.4918, 0.4885], ["Te", "2a", 0, 0.3723, 0.6864], ["Te", "2b", 0.5, 0.0628, 0.6878], ["Te", "2b", 0.5, 0.2944, 0.2055]], "relaxed_in": "r²SCAN+rVV10", "starting_structure": "a calculated one from the Alexandria database"}, "values": {"sites": {"Sn1": {"isomer_shift_mm_per_s": 3.28, "quadrupole_splitting_mm_per_s": 0.73, "Vzz_1e21_V_per_m2": -8.82, "asymmetry": 0.11, "Vzz_axis": "towards a neighbouring Te"}, "Sn2": {"isomer_shift_mm_per_s": 3.54, "quadrupole_splitting_mm_per_s": -0.33, "Vzz_1e21_V_per_m2": 3.71, "asymmetry": 0.61, "Vzz_axis": "along a"}}, "mean_isomer_shift_mm_per_s": 3.41}, "ground_state": {"method": "r²SCAN+rVV10", "program": "dft", "energy_above_hull_meV_per_atom": 83, "magnetic_order": "none"}, "notes_on_the_results": {"notes": ["By Löwdin's projections, Sn1's valence shell holds 1.76 s and 2.02 p electrons, of which the p orbital along the axis of Vzz holds 0.72 electrons, and the two across it 0.65 each on average; Sn2's valence shell holds 1.89 s and 1.92 p electrons, of which the p orbital along the axis of Vzz holds 0.60 electrons, and the two across it 0.66 each on average. These counts move charge from anions to cations, so they compare only between sites with like neighbours, and to about 0.03 electron. In our tests an imbalance of under 0.2 electron followed the gradient poorly. In a few test crystals an s electron was worth about +3.6 mm/s of shift, and a p electron −0.4.", "The remaining notes are on the crystal's structure and ground state.", "Another structure of this formula, one from Alexandria in space group Immm, lies 42 meV per atom below the crystal."]}, "run_times": {"this_property": ["r²SCAN+rVV10 single point with electric field gradients (12 atoms, 120 k-points): 48 s on 4 vCPUs (AMD EPYC).", "r²SCAN+rVV10 single point (12 atoms, 120 k-points): 66 s on 4 vCPUs (AMD EPYC).", "Together these used 7.6 vCPU-minutes."]}}